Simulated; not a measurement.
{"formula": "Pt6Ga8Ge", "space_group": "R-3", "property": "electric field gradients and quadrupole couplings", "method": {"name": "r²SCAN", "program": "dft", "known_error": "These runs use's own PAW data, which differ from the ground state's."}, "notes": ["The gradients are for atoms at rest. Vzz is the tensor's principal value of largest size. A coupling is the size of eQVzz/h, for the isotope's tabulated quadrupole moment Q (Stone, IAEA, INDC(NDS)-0833, 2021). A site's number counts its element's sites in the structure's order.", "Spin–orbit coupling is left out, which can move the gradients at and beside Pt. In our tests it moved some heavy elements' by next to nothing, and Bi's in Bi₂Se₃ by over half.", "We haven't compared a gradient at Pt with measurement, so the known error doesn't cover it."], "caution": "Some of these results are doubtful; see the notes after them.", "values": {"sites": {"Pt": {"Vzz_1e21_V_per_m2": -1.38, "asymmetry": 0.89, "Vzz_axis": "at 80° to its shortest bond (to Ga)"}, "Ga1": {"Vzz_1e21_V_per_m2": 12.0, "asymmetry": 0.0, "isotope": "69Ga", "quadrupole_coupling_size_MHz": 49.8, "highest_NQR_line_MHz": 24.9}, "Ga2": {"Vzz_1e21_V_per_m2": -6.32, "asymmetry": 0.16, "isotope": "69Ga", "quadrupole_coupling_size_MHz": 26.1, "highest_NQR_line_MHz": 13.1}, "Ge": {"Vzz_1e21_V_per_m2": 15.0, "asymmetry": 0.0, "isotope": "73Ge", "quadrupole_coupling_size_MHz": 71.3, "highest_NQR_line_MHz": 11.9}}}, "structure": {"cell": {"a": 7.361, "c": 15.841}, "sites": [["Pt", "18f", 0, 0.3319, 0.9442], ["Ga", "6c", 0, 0, 0.3339], ["Ga", "18f", 0.0024, 0.6627, 0.8809], ["Ge", "3a", 0, 0, 0]], "relaxed_in": "r²SCAN", "starting_structure": "a calculated one from the Alexandria database"}, "ground_state": {"method": "r²SCAN", "program": "dft", "energy_above_hull_meV_per_atom": 52, "magnetic_order": "none"}, "notes_on_the_results": {"notes": ["At Pt, a coarser mesh of k-points changes the gradient by 14%.", "By Löwdin's projections in the DFT code, Pt's d orbitals hold 9.00 electrons, and dxy + dx²−y² − (dxz + dyz)/2 − dz² is −0.01, with z along the axis of Vzz. These counts move charge from anions to cations, so they compare only between sites with like neighbours, and to about 0.03 electron. A positive imbalance makes Vzz more positive, but uneven p orbitals, which aren't counted, often outweigh it.", "The gradient at Pt is what is left of large parts that cancel.", "At Ga1, Ga2 and Ge, a coarser mesh of k-points may change the gradient by up to a quarter, or by 0.04 × 10²¹ V/m² where it is small.", "Where the asymmetry is near 1, Vzz's sign and axis say little."]}, "run_times": {"this_property": ["r²SCAN single point with electric field gradients (15 atoms, 784 k-points): 2.2 min on 4 vCPUs (Intel Xeon).", "r²SCAN single point with electric field gradients on a coarser k-mesh as a check (15 atoms, 448 k-points): 1.8 min on 4 vCPUs (Intel Xeon).", "r²SCAN single point (15 atoms, 448 k-points): 14 s on 16 vCPUs (AMD EPYC).", "Together these used 20 vCPU-minutes."]}}